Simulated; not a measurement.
{"formula": "MgAu6Zn5", "space_group": "Immm", "property": "electric field gradients and quadrupole couplings", "method": {"name": "r²SCAN", "program": "dft", "known_error": "In our tests on 74 crystals, 83 quadrupole couplings of various elements lay typically 10% from the measured ones, and within 25% four times in five, though small ones can be far off."}, "notes": ["Spin–orbit coupling is left out, which can move the gradients at and beside Au. In our tests it moved some heavy elements' by next to nothing, and Bi's in Bi₂Se₃ by over half."], "caution": "Some of these results are doubtful; see the notes after them.", "structure": {"cell": {"a": 4.458, "b": 6.42, "c": 13.33}, "sites": [["Mg", "2a", 0, 0, 0], ["Au", "4h", 0, 0.2396, 0.5], ["Au", "8l", 0, 0.2549, 0.1709], ["Zn", "2d", 0.5, 0, 0.5], ["Zn", "4i", 0, 0, 0.3327], ["Zn", "4j", 0.5, 0, 0.1596]], "relaxed_in": "r²SCAN", "starting_structure": "a calculated one from the Alexandria database"}, "values": {"sites": null}, "ground_state": {"method": "r²SCAN", "program": "dft", "energy_above_hull_meV_per_atom": 8, "magnetic_order": "none"}, "notes_on_the_results": {"notes": ["The gradients are for atoms at rest. Vzz is the tensor's principal value of largest size, in 10²¹ V/m², and η its asymmetry. C_Q is the size of eQVzz/h, for ¹⁹⁷Au, which has spin 3/2 and Q = +547 mb (Stone, IAEA, INDC(NDS)-0833, 2021). A site's number counts its element's sites in the structure's order. None is given as a value, since a gradient at Au didn't settle.", "At Au1, Vzz = +3.02 along a and η = 0.05, so ¹⁹⁷Au has C_Q = 39.9 MHz and its NQR line at 19.9 MHz. A coarser mesh of k-points changes it by 23%.", "The gradient at Au2 didn't settle, since its Vzz of about +3.73 changes by 0.97 on a coarser mesh of k-points.", "By Löwdin's projections, Au1's d orbitals hold 9.80 electrons, and dxy + dx²−y² − (dxz + dyz)/2 − dz² is −0.01, with z along the axis of Vzz. These counts move charge from anions to cations, so they compare only between sites with like neighbours, and to about 0.03 electron. A positive imbalance makes Vzz more positive, but uneven p orbitals, which aren't counted, often outweigh it.", "Vzz at other sites: Mg +0.03, Zn1 +0.90, Zn2 −0.21, Zn3 −0.50.", "At another element's site that isn't called unsure, a coarser mesh of k-points may change the gradient by up to a quarter, or by 0.04 × 10²¹ V/m² where it is small."]}, "run_times": {"this_property": ["r²SCAN single point with electric field gradients, 2 runs (12 atoms, 800 eV cutoff): 27 s (480 k-points) and 45 s (960 k-points) on 16 vCPUs (AMD EPYC).", "r²SCAN single point (12 atoms, 480 k-points): 18 s on 16 vCPUs (AMD EPYC).", "Together these used 24 vCPU-minutes."]}}